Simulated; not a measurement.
{"formula": "K4HgNp3O12", "space_group": "Im-3m", "property": "relaxed structure and formation energy", "method": {"name": "r²SCAN+U (U = 1 eV on Np)", "program": "dft", "known_error": "On 18 oxides and halides of Np and Pu in our tests, each left out of the fit of its elements' energies, it missed measured formation enthalpies by 0.04 eV per atom on average, but, partly against estimated enthalpies, it put some halides 0.05 to 0.27 too low."}, "notes": ["A learned potential took the relaxation's first steps, and DFT finished it. No distortion of lower symmetry was looked for, except any that an order of spins or orbitals brings, so the crystal may be unstable against one.", "The values with spin–orbit coupling rest on a further run, with no atom moved and the spins started along c. All the others leave it out.", "The hull is built from a list of measured and predicted phases of these elements, in the same method. Most of those were relaxed by a learned potential and then loosely by DFT, which in a few left the potential's cell as it was.", "The energies of the metals with a U, and of O₂, F₂ and Cl₂, each have a shift that is fitted to measured formation enthalpies.", "A label such as O1 counts that element's sites, in the structure's order.", "The formation energy is relative to bcc K, solid Hg, Np's fitted energy and O₂'s fitted energy.", "Our list of phases has no other structure of this formula, so none was compared.", "The moments on neptunium are the spins alone, without the orbital moment, which opposes the spin and is usually as large or larger. The real moments on neptunium, and their order, may be quite different, or they may vanish.", "Neptunium has no stable isotope, so this crystal is radioactive.", "The formation energy isn't corrected for spin–orbit coupling.", "In our tests on NpO₂ and PuO₂, the gap in r²SCAN+U was 0.9 to 1.4 eV too narrow (against the measured gaps in McCleskey et al., J. Appl. Phys. 113, 013515, 2013).", "With spin–orbit coupling a gap in r²SCAN+U is usually too narrow, so it needn't be nearer the real one than the gap without.", "r²SCAN+U can choose the wrong magnetic order, or give one to a crystal that really has none."], "caution": "Some of these results are doubtful; see the notes after them.", "values": {"formation_energy_eV_per_atom": -2.521, "energy_above_hull_meV_per_atom": 10, "band_gap_eV": 1.66, "density_g_per_cm3": 6.71, "volume_Å3_per_atom": 15.6, "magnetic_order": "antiferromagnetic", "kind_of_order_is_decided_in_this_method": true, "net_moment_μB_per_formula_unit": 0.0, "band_gap_with_spin_orbit_eV": 1.42, "dimensions_of_bonding": 3, "is_polar": false, "nearest_neighbours_Å": {"Np–O": 1.93, "Hg–O": 2.35, "K–O": 3.02}, "neighbours": {"K": "12 O (6 at 3.02 and 6 at 3.03 Å) [KO₁₂ cuboctahedron]", "Hg": "6 O at 2.35 Å [HgO₆ octahedron]", "Np": "6 O (2 at 1.93 and 4 at 2.14 Å) [NpO₆ octahedron, uneven bonds]", "O1": "2 Np at 2.14 Å (180° apart) and 4 K at 3.02 Å", "O2": "1 Np at 1.93 Å, 1 Hg at 2.35 Å and 4 K at 3.03 Å"}, "shortest_distances_of_other_pairs_Å": {"K–Hg": 3.7, "K–Np": 3.7}, "lowest_mixture_of_other_formulas": [{"formula": "K2Np2O7", "space_group": "Imma", "share_of_atoms": 0.55, "formation_energy_eV_per_atom": -2.816, "structure_is_from": "Alexandria"}, {"formula": "K2NpO4", "space_group": "I4/mmm", "share_of_atoms": 0.35, "formation_energy_eV_per_atom": -2.67, "structure_is_from": "the Materials Project"}, {"formula": "HgO", "space_group": "Pnma", "share_of_atoms": 0.1, "formation_energy_eV_per_atom": -0.477, "structure_is_from": "the Materials Project"}], "energy_above_that_mixture_meV_per_atom": 10}, "structure": {"cell": {"a": 8.545}, "sites": [["K", "8c", 0.25, 0.25, 0.25], ["Hg", "2a", 0, 0, 0], ["Np", "6b", 0, 0.5, 0.5], ["O", "12d", 0.25, 0, 0.5], ["O", "12e", 0.2747, 0, 0]], "relaxed_in": "r²SCAN+U (U = 1 eV on Np)", "before_relaxation": {"source": "a calculated one from the Alexandria database", "space_group": "Im-3m", "cell": {"a": 8.637}, "sites": [["K", "8c", 0.25, 0.25, 0.25], ["Hg", "2a", 0, 0, 0], ["Np", "6b", 0, 0.5, 0.5], ["O", "12d", 0.25, 0, 0.5], ["O", "12e", 0.2753, 0, 0]]}}, "notes_on_the_results": {"notes": ["Through its 6 O, Hg shares corners with 6 Np. Through its 6 O, Np shares corners with 2 Hg and 4 Np (Np–O–Np 180°). That count leaves out K.", "Occupations of the f shells' natural orbitals, out of 1 for each spin, with U = 1 eV on Np: Np, majority 1.00, 0.47, 0.30 × 2, 0.16 × 2, 0.10 and minority 0.38, 0.21 × 2, 0.14 × 2, 0.10, 0.00. These 5f orbitals are found without spin–orbit coupling, which would mix them, so the real states are combinations of them.", "The electrons with a U may settle in several states, and this is the lowest that a search found in this cell.", "Whether the band gap is direct is left open, since the calculated cell, of 40 atoms, is nearly 8 copies of a smaller one, whose bands it folds together.", "Its band edges weren't searched for again with spin–orbit coupling, so its gap with that may be too wide."]}, "run_times": {"relaxation_and_ground_state": ["The learned potential PET-OMat, first guess at the structure, which DFT may not use (20 atoms): 9 s on 4 vCPUs (AMD EPYC).", "r²SCAN+U single point, 13 runs: from 19 s (20 atoms, 3×3×3 k-mesh, light settings) to 1.9 min (40 atoms, 16 k-points, spin-polarised, light settings) on 4 vCPUs (Intel Xeon), summing to 13 min.", "r²SCAN+U single point, 2 runs (spin-polarised): 20 s (20 atoms, 3×3×3 k-mesh) and 38 s (40 atoms, 54 k-points) on 16 vCPUs (Intel Xeon).", "r²SCAN+U search for the lowest filling of the orbitals, 2 runs (spin-polarised, light settings): 29 s (40 atoms, 4 k-points) and 2.5 min (20 atoms, 2×2×2 k-mesh) on 4 vCPUs (Intel Xeon).", "r²SCAN+U relaxation (20 atoms, 3×3×3 k-mesh, spin-polarised, 5 steps): 84 s on 4 vCPUs (Intel Xeon).", "r²SCAN+U single point with band energies, 4 runs (40 atoms, spin-polarised): from 50 s (3×3×3 k-mesh, bands at 9 k-points) to 1.7 min (54 k-points, bands at 26 k-points) on 16 vCPUs (Intel Xeon), summing to 4.9 min.", "r²SCAN+U+SOC single point with band energies (40 atoms, 3×3×3 k-mesh, bands at 9 k-points): 19 min on 16 vCPUs (Intel Xeon).", "Together these used 7.9 vCPU-hours."]}}